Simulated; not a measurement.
{"formula": "LiTlMg2Cl6", "space_group": "C2/c", "property": "relaxed structure and formation energy", "method": {"name": "r²SCAN+rVV10", "program": "our DFT code"}, "notes": ["The values with spin–orbit coupling rest on a further run, with no atom moved. All the others leave it out. In our tests on six compounds, our DFT code and VASP differed by 0.01 eV per atom on average in the coupling's effect on the formation energy.", "The hull is built from a list of measured and predicted phases of these elements, in the same method. Most of those were relaxed by a learned potential and then loosely by DFT, which in a few left the potential's cell as it was.", "Without spin–orbit coupling, which lowers free atoms of Tl, Pb, Bi and Po, the cohesive energy is too high.", "A label such as Cl1 counts that element's sites, in the structure's order.", "The formation energy is relative to bcc Li, hcp Tl, hcp Mg and Cl₂ molecules.", "Our list of phases has no other structure of this formula, so none was compared.", "Without spin–orbit coupling, the gap in r²SCAN+rVV10 of a halide of Tl or Pb is typically about 10% too narrow.", "With spin–orbit coupling a gap in r²SCAN+rVV10 is usually too narrow, so it needn't be nearer the real one than the gap without."], "caution": "Some of these results are doubtful; see the notes after them.", "structure": {"cell": {"a": 13.298, "b": 11.953, "c": 7.473, "beta": 112.43}, "sites": [["Li", "4e", 0, 0.179, 0.25], ["Tl", "4e", 0, 0.8416, 0.25], ["Mg", "8f", 0.189, 0.4325, 0.6914], ["Cl", "8f", 0.1227, 0.2707, 0.5177], ["Cl", "8f", 0.1214, 0.0586, 0.1707], ["Cl", "8f", 0.1331, 0.4199, 0.9605]], "relaxed_in": "r²SCAN+rVV10", "before_relaxation": {"source": "a calculated one from the Alexandria database", "space_group": "C2/c", "cell": {"a": 13.436, "b": 13.429, "c": 7.567, "beta": 111.49}, "sites": [["Li", "4e", 0, 0.2047, 0.25], ["Tl", "4e", 0, 0.8789, 0.25], ["Mg", "8f", 0.1889, 0.422, 0.6822], ["Cl", "8f", 0.1092, 0.2715, 0.5483], ["Cl", "8f", 0.1224, 0.084, 0.194], ["Cl", "8f", 0.1385, 0.4478, 0.9526]]}}, "values": {"formation_energy_eV_per_atom": -1.908, "energy_above_hull_meV_per_atom": 111, "cohesive_energy_eV_per_atom": 3.46, "band_gap_eV": 4.55, "gap_is_direct": false, "least_direct_gap_eV": 4.62, "density_g_per_cm3": 2.86, "volume_Å3_per_atom": 27.45, "magnetic_order": "none", "formation_energy_with_spin_orbit_eV_per_atom": -1.89, "band_gap_with_spin_orbit_eV": 4.26, "least_direct_gap_with_spin_orbit_eV": 4.33, "dimensions_of_bonding": 3, "is_polar": false, "nearest_neighbours_Å": {"Mg–Cl": 2.31, "Li–Cl": 2.32, "Tl–Cl": 3.1}, "neighbours": {"Li": "4 Cl (2 at 2.32 and 2 at 2.40 Å) [LiCl₄ tetrahedron, angles 100 to 124°]", "Tl": "8 Cl (6 at 3.10 to 3.23 and 2 at 3.64 Å)", "Mg": "4 Cl at 2.31 to 2.40 Å [MgCl₄ tetrahedron, angles 104 to 123°]", "Cl1": "1 Mg at 2.31 Å, 1 Li at 2.32 Å and 1 Tl at 3.10 Å", "Cl2": "1 Mg at 2.33 Å, 1 Li at 2.40 Å and 2 Tl at 3.17 and 3.23 Å", "Cl3": "2 Mg at 2.38 and 2.40 Å (117° apart) and 1 Tl at 3.64 Å"}, "shortest_distances_of_other_pairs_Å": {"Li–Tl": 3.74}, "lowest_mixture_of_other_formulas": [{"formula": "TlMgCl3", "space_group": "Pnma", "share_of_atoms": 0.5, "formation_energy_eV_per_atom": -1.85, "structure_is_from": "OQMD"}, {"formula": "Li2MgCl4", "space_group": "Imma", "share_of_atoms": 0.35, "formation_energy_eV_per_atom": -2.171, "structure_is_from": "the Materials Project"}, {"formula": "MgCl2", "space_group": "R-3m", "share_of_atoms": 0.15, "formation_energy_eV_per_atom": -2.229, "structure_is_from": "the Materials Project"}], "energy_above_that_mixture_meV_per_atom": 111}, "notes_on_the_results": {"notes": ["DFT reaches this structure both by itself and after a learned potential has taken the relaxation's first steps. No distortion of lower symmetry was looked for, except any that an order of spins or orbitals brings, so the crystal may be unstable against one.", "The crystal's relaxation moved far from the starting structure.", "Through its 4 Cl, Li shares edges with 3 Tl, and corners with 4 Mg. Through its 8 Cl, Tl shares edges with 3 Li, 2 Tl and 2 Mg, and corners with 6 Mg. Through its 4 Cl, Mg shares an edge with 1 Tl, and corners with 2 Li, 3 Tl and 2 Mg (Mg–Cl–Mg 117°).", "No moments survive from a start with parallel spins.", "The band gap is indirect, from Γ to the zone-boundary point k = (1, 0, 0). The least direct gap lies at a point near k = (0.75, 0, 0.01). Here k is in the reciprocal axes of the conventional cell."], "on_the_method": {"known_error": "On compounds with a large volume per atom in our tests, it missed measured formation enthalpies by 0.06 eV per atom and volumes by 1.7% on average. Its competing phases and elements may have used any of our builds. Put on one zero, their energies agreed within 0.13 meV per atom in nine of ten, but about one magnetic run in fifty ended in another state."}}, "run_times": {"relaxation_and_ground_state": ["The learned potential PET-MAD, first guess at the structure, which DFT may not use (20 atoms): 13 s on 4 vCPUs (Intel Xeon).", "Our DFT code, r²SCAN+rVV10 single point, 2 runs (20 atoms, 18 k-points, spin-polarised): 5 to 8 s each on 16 vCPUs.", "Our DFT code, r²SCAN+rVV10 single point (20 atoms, 12 k-points): 16 s on 4 vCPUs (Intel Xeon).", "Our DFT code, r²SCAN+rVV10 relaxation, 4 runs (20 atoms): from 3 s (12 k-points, 2 steps) to 20 s (12 k-points, 7 steps) on 16 vCPUs, summing to 49 s.", "Our DFT code, r²SCAN+rVV10 single point with band energies, 2 runs (20 atoms, 18 k-points): 8 s (bands at 22 k-points) and 26 s (bands at 68 k-points) on 16 vCPUs (Intel Xeon).", "Our DFT code, r²SCAN+rVV10+SOC single point with band energies, 2 runs (20 atoms, 12 k-points): 24 s (bands at 13 k-points) and 25 s (with a search for the band edges over many further k-points) on 16 vCPUs (Intel Xeon).", "Together these used 41 vCPU-minutes."]}}